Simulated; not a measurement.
{"formula": "Ti2RhPtAl2", "space_group": "P-6m2", "property": "orbital make-up of the electronic states", "method": {"name": "r²SCAN, with Löwdin's projections of the states", "program": "our DFT code", "known_error": "In our tests on 61 crystals, our DFT code and VASP agreed within 0.05 eV on a centre and 1 point on a share nine times in ten, but another choice of orbitals often changes a share by 10 to 60% of itself, and typically moves a centre by 0.1 eV, or by 0.3 for an early metal's d and 0.7 for a metal's p."}, "notes": ["Our DFT code projects the states on free atoms' orbitals, made orthogonal by Löwdin's method, and our own script averages over energy, so counts and shares are approximate.", "A shell's centre is the mean energy of the middle 80% of its filled states, over all its element's atoms, and its marks are the means around their 10% and 90% points. Its count includes its share of the bonds, so a formally empty shell has one too.", "Energies are from the Fermi level, and states are counted down to −12 eV, or −17 for Ti 3d and Al 3p. A shell may have gaps between its marks, so its centre is a mean and needn't be a level. Weight in a distant band can pull a mark far out, and the centre too.", "Densities of states are of both spins, and are converged to about 5%, except beside narrow peaks and in dips. Those at the Fermi level are averaged over about 0.1 eV, so beside a steep edge they take in its tail.", "The rest of the states lies in shells that aren't named, such as most elements' outer s, or in no orbital, as between the atoms. Most metals' empty p shells aren't projected on, so their neighbours' counts and shares take in part of that weight.", "These states are calculated without spin–orbit coupling, which would split Pt 5d."], "caution": "The crystal's structure or ground state is in some doubt; see the notes after the results.", "values": {"filled_shells": {"Ti 3d": {"electrons_per_atom": 2.9, "centre_eV": -1.95, "lower_mark_eV": -5.2, "upper_mark_eV": -0.4}, "Rh 4d": {"electrons_per_atom": 8.4, "centre_eV": -3.01, "lower_mark_eV": -4.7, "upper_mark_eV": -1.4}, "Pt 5d": {"electrons_per_atom": 9.0, "centre_eV": -4.34, "lower_mark_eV": -5.7, "upper_mark_eV": -2.3}, "Al 3p": {"electrons_per_atom": 2.4, "centre_eV": -3.48, "lower_mark_eV": -6.6, "upper_mark_eV": -0.7}}, "states_at_the_fermi_level_per_eV_per_atom": 0.59, "mean_states_per_eV_per_atom_in_ranges_from_the_fermi_level": {"−1.5 to 0 eV": 0.64, "−0.3 to 0 eV": 0.5, "0 to 0.3 eV": 0.61, "0 to 1.5 eV": 0.86}, "shares_at_the_fermi_level_percent": {"Ti 3d": 52, "Al 3p": 19, "Rh 4d": 11, "Pt 5d": 6, "the rest": 12}, "states_at_the_fermi_level_per_eV_per_atom_of_its_element": {"Ti 3d": 0.92, "Rh 4d": 0.38, "Pt 5d": 0.23, "Al 3p": 0.34}}, "structure": {"cell": {"a": 4.41, "c": 5.34}, "sites": [["Ti", "2g", 0, 0, 0.2406], ["Rh", "1c", "1/3", "2/3", 0], ["Pt", "1f", "2/3", "1/3", 0.5], ["Al", "1d", "1/3", "2/3", 0.5], ["Al", "1e", "2/3", "1/3", 0]], "relaxed_in": "r²SCAN", "starting_structure": "a calculated one from the Open Quantum Materials Database"}, "ground_state": {"method": "r²SCAN", "program": "our DFT code", "energy_above_hull_meV_per_atom": 48, "magnetic_order": "ferrimagnetic"}, "notes_on_the_results": {"notes": ["Within 1.5 eV of the Fermi level the density of states, per eV and atom and averaged over about 0.1 eV, is highest (1.21) at the upper end of that range. Within 1.5 eV of the Fermi level it is lowest (0.43) at −0.25 eV.", "The remaining notes are on the crystal's structure and ground state.", "Only some starts reach its moments, and DFT often gives such a metal moments that the real one lacks, so this one's may not be real.", "In its magnetic order, a distortion shifts atoms by up to 0.02 Å, which is averaged out in the structure that is given."]}, "run_times": {"this_property": ["Our DFT code, r²SCAN single point with density of states (12 atoms, 9×9×9 k-mesh, 17×17×17 k-mesh for the density of states, spin-polarised): 4.7 min on 16 vCPUs (AMD EPYC)."]}}